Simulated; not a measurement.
{"series": "Capture at the levels of Cd_Ga in β-Ga₂O₃", "what_changes": "the charge", "about": "These values are gathered from the members' own records, and the series may have further members that aren't given here. A pair of members is compared in the methods that have both. The methods disagree on it if two put it in opposite orders, each by more than any stated margin, and it's otherwise too close to tell if one is within that margin. Signs are counted likewise. A percentage is null where the mean size is within the margin. Agreement between methods doesn't show that they're right.", "quantities": [{"quantity": "the level above the valence band, in eV", "methods_and_checks": ["DFT, in supercells of 120 to 224 sites, with the screened hybrid HSE06, r²SCAN with 1/ε∞ of exact exchange (DD-r²SCAN), the middle-range hybrid HISS and plain r²SCAN. Each has its own band edges and its own curves, along the line between the two charges' minima. A small v is a vacancy. HSE06's levels passed their lab check, missing 55 measured ones, mostly in Si, Ge and GaN, by 0.13 eV on average (10% of the gap), while HISS's and r²SCAN's failed it. HSE06's differences within a host missed by 0.14 eV, nearly their own mean size, its only three in oxides were about 0.4 eV too shallow, and no gate oxide or silicon nitride was checked."], "members": [{"member": "(+1/0)", "note": "It lies on site 2 of Ga's 2 kinds (6 O at a mean 2.00 Å in the crystal).", "HSE06": 0.57, "r²SCAN": 0.05}, {"member": "(0/-1)", "note": "It lies on site 2 of Ga's 2 kinds (6 O at a mean 2.00 Å in the crystal).", "HSE06": 0.93, "DD-r²SCAN": 1.61, "HISS": 1.43, "r²SCAN": 0.48}]}, {"quantity": "the mean of the two charges' relaxation energies, in eV", "methods_and_checks": ["DFT, in supercells of 120 to 224 sites, with the screened hybrid HSE06, r²SCAN with 1/ε∞ of exact exchange (DD-r²SCAN), the middle-range hybrid HISS and plain r²SCAN. Each has its own band edges and its own curves, along the line between the two charges' minima. A small v is a vacancy. These missed their lab check: 20 in HSE06, mostly in GaN, were too large by 0.17 eV on average (53% of their mean), as an offset and not a factor, though changes within a host were good to 28%."], "members": [{"member": "(+1/0)", "note": "It lies on site 2 of Ga's 2 kinds (6 O at a mean 2.00 Å in the crystal). r²SCAN's rests on an extended curve.", "HSE06": 0.7, "DD-r²SCAN": 1.11, "HISS": 1.22, "r²SCAN": 0.48}, {"member": "(0/-1)", "note": "It lies on site 2 of Ga's 2 kinds (6 O at a mean 2.00 Å in the crystal). r²SCAN's rests on an extended curve.", "HSE06": 0.73, "DD-r²SCAN": 1.06, "HISS": 1.17, "r²SCAN": 0.54}], "agreement": {"margin": 0.03, "all methods": {"on_each_member's_sign": {"agree": 2, "disagree": 0}, "on_each_pair's_order": {"agree": 0}}, "DD-r²SCAN against HSE06": {"on_each_member's_sign": {"agree": 2, "disagree": 0}, "on_each_pair's_order": {"agree": 0, "disagree": 0}, "mean_difference": 0.37, "mean_absolute_difference_as_percent_of_the_mean_size": 51.7, "mean_absolute_difference_in_changes_between_members_as_percent_of_their_mean_size": 266.7}, "HISS against HSE06": {"on_each_member's_sign": {"agree": 2, "disagree": 0}, "on_each_pair's_order": {"agree": 0, "disagree": 0}, "mean_difference": 0.48, "mean_absolute_difference_as_percent_of_the_mean_size": 67.1, "mean_absolute_difference_in_changes_between_members_as_percent_of_their_mean_size": 266.7}, "r²SCAN against HSE06": {"on_each_member's_sign": {"agree": 2, "disagree": 0}, "on_each_pair's_order": {"agree": 0, "disagree": 0}, "mean_difference": -0.205, "mean_absolute_difference_as_percent_of_the_mean_size": 28.7, "mean_absolute_difference_in_changes_between_members_as_percent_of_their_mean_size": 100.0}}}, {"quantity": "the classical barrier to capturing an electron, in eV, where the level is in the gap and the curves give one under 2.5", "methods_and_checks": ["DFT, in supercells of 120 to 224 sites, with the screened hybrid HSE06, r²SCAN with 1/ε∞ of exact exchange (DD-r²SCAN), the middle-range hybrid HISS and plain r²SCAN. Each has its own band edges and its own curves, along the line between the two charges' minima. A small v is a vacancy. These missed their lab check: half of 16 in HSE06 were 0.12 to 2.3 eV where the measured activation energy is under 0.09, so a high one doesn't show that the real capture is slow."], "members": [{"member": "(+1/0)", "note": "It lies on site 2 of Ga's 2 kinds (6 O at a mean 2.00 Å in the crystal). HSE06's is over 2.5. DD-r²SCAN's and HISS's rest on an extended curve."}, {"member": "(0/-1)", "note": "It lies on site 2 of Ga's 2 kinds (6 O at a mean 2.00 Å in the crystal)."}]}, {"quantity": "the classical barrier to capturing a hole, in eV, where the level is in the gap and the curves give one under 2.5", "methods_and_checks": ["DFT, in supercells of 120 to 224 sites, with the screened hybrid HSE06, r²SCAN with 1/ε∞ of exact exchange (DD-r²SCAN), the middle-range hybrid HISS and plain r²SCAN. Each has its own band edges and its own curves, along the line between the two charges' minima. A small v is a vacancy. These missed their lab check: half of 16 in HSE06 were 0.12 to 2.3 eV where the measured activation energy is under 0.09, so a high one doesn't show that the real capture is slow."], "members": [{"member": "(+1/0)", "note": "It lies on site 2 of Ga's 2 kinds (6 O at a mean 2.00 Å in the crystal). In DD-r²SCAN and HISS the carrier moves to other atoms on the way to the valence band, and the curves follow it.", "HSE06": 0.0, "DD-r²SCAN": 0.08, "HISS": 0.01}, {"member": "(0/-1)", "note": "It lies on site 2 of Ga's 2 kinds (6 O at a mean 2.00 Å in the crystal). HSE06's, DD-r²SCAN's, HISS's and r²SCAN's rest on an extended curve.", "HSE06": 0.03, "HISS": 0.08, "r²SCAN": 0.0}]}]}